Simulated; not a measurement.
{"fragment": "HCl", "formula": "HCl", "covered_by": "O*, 18 in the cell, or 14.5 a nm²", "face": "tetragonal WSi₂(112)", "about": "Part of a network of reactions for the thermal atomic layer deposition of WSi2 on itself. The slab was cut from the crystal at rev-vdW-DF2's lattice (a = 3.226, c = 7.858 Å), and is 8.4 Å thick, with its lowest 57% of atoms held and Si outermost. In rev-vdW-DF2 it had the lowest surface energy of 19 endings of 9 low-index faces that aren't polar, each in its smallest cell, at chemical potentials midway between those of the film's equilibria with its two neighbouring solids. In rev-vdW-DF2's tests of this slab with Cl, CO and an adatom, a finer k-mesh than the energies' moved an energy of adsorption by up to 0.005 eV (0.3%), a wider cell (where the site was the same) by 0.04 eV (2.4%), and more held layers by 0.09 eV (5.5%), where the percentages are of those energies' mean size. Its outer atoms shift off their symmetric places, in patterns that lie within 0.02 eV a cell of one another. The film is taken to be this form of the crystal, though it may grow in another, or be amorphous.", "method": "Plane-wave PAW DFT in our DFT code. rev-vdW-DF2 made the structures and vibrations, from starts that learned potentials proposed, and r²SCAN+rVV10, optB88-vdW and RPBE are single points on those structures. optB88-vdW is close kin to rev-vdW-DF2, so their agreement shows little. RPBE has no dispersion, so it binds large fragments too weakly, to the slab and to each other. A star marks what is adsorbed. Energies are electronic, with no zero-point energy unless they say so. PET-MAD ran with D3 dispersion. The slab is W24Si60, with its lowest 48 atoms held, in a cell of 1.24 nm² by 25 Å, with a dipole correction. Its k-mesh is 2×2 shifted for structures and 3×3 for energies, which are extrapolated from a Gaussian smearing of 0.2 eV. Each energy had a search for lower electronic states. rev-vdW-DF2's also tested for a magnet, and the other methods have spin only where it found one. In a bond or a structure the slab's atoms are marked (s) and the layer's (l), and z is from the slab's highest atom under the layer alone. Atoms count as bonded within 1.22 times the sum of their covalent radii plus 0.1 Å, and hollows of different stacking aren't told apart. Wavenumbers are with the slab held still, so by the reduced mass the stretch of a bond to one of its atoms is too low, by up to about half where that atom is much the lighter. The layer is held still too, so the stretch of a heavy atom's bond to one of its light atoms can be several times too low. The layer's copies are spectators, and whatever the equation names is added to them. Every structure has that same count, which stay whole on the slab but are arranged anew, and its energy is taken against the layer alone, as its own search arranged it, which needn't be the lowest way. What is added can squeeze the spectators into the rest of a small cell, which can cost more than on a wide face at this coverage. Only a metal atom that is added, bare or in a complex, may bond to spectators, and not if one of its ligands is their like. Any other bond to one counts as another species, and so as another step. Whether such a layer would form, or last at a process's temperature, isn't tested here.", "the_layer_alone_in_rev-vdW-DF2": {"copies_by_their_bonds": {"O to 2 Si": 12, "O to 1 Si and 1 W": 3, "O to 2 Si and 1 W": 3}, "copies_under_a_slab_atom": 3, "it_rebuilds_the_face": "It moves atoms of the slab by up to about 1.5 Å."}, "known_errors": ["Against 9 binding energies of H, O and small molecules on Ru, Rh and Ir, derived from measurements, the mean absolute error was 0.33 eV (29% of the mean size) in rev-vdW-DF2, 0.49 (43%) in r²SCAN+rVV10, 0.33 (29%) in optB88-vdW and 0.29 (25%) in RPBE. In rev-vdW-DF2, all of them were too strong. RPBE's error is mostly that of NH₃ and two alkanes, which it binds too weakly or not at all. In rev-vdW-DF2, 7 differences between them of over 0.2 eV (0.61 on average) were 25% off, and 100% had the right sign. So rev-vdW-DF2 missed our pass mark (0.2 eV and 25%, with differences under 50% off and 85% right in sign). Trends between faces are barely tested. No measured case had a halogen, a precursor or a large ligand, or was on Mo or a compound.", "That check is of clean faces. Among spectators only two values were checked, water's binding among O on Ru and CO's barrier to burning among O on Rh (with 0.44 of a layer, against the measured 0.5), and the mean absolute error was 0.18 eV (20% of the mean size) in rev-vdW-DF2, 0.33 (37%) in r²SCAN+rVV10, 0.18 (21%) in optB88-vdW and 0.27 (30%) in RPBE. These are too few for a pass.", "A lower arrangement may exist. A fragment that is no step's reactant has seldom had such a start.", "Of 161 random states and tops on covered faces, a search twice as long from another seed found one lower by over 0.1 eV for 29 (18%), by 1.12 eV at most, and only a higher one for 25. It found one for 1 of the 2 that had none.", "In 14 random cases with no spin in the narrower cells, VASP's r²SCAN+rVV10 gave the saddles' heights over their two ends within 0.008 eV of this program's on average (1.0% of their mean size), and 0.04 eV at worst."], "search": "The learned potential PET-MAD relaxed 124 starts, and then 64 changes to the lowest. Some were set aside, as it bonded to a spectator (57 starts); one of the slab's atoms left its site (19 starts); it broke up (3 starts); two spectators came within bonding distance (2 starts). Another learned potential relaxed the lowest again. DFT relaxed 5 of the proposed structures.", "reaction": "HCl(g) → HCl*", "its_energy_eV": {"covered": {"rev-vdW-DF2": -0.26, "r²SCAN+rVV10": -0.3, "optB88-vdW": -0.31, "RPBE": 0.04, "range": "0.35 eV, 154% of their mean size (0.05 eV without RPBE)", "signs": "differ, but only by RPBE's"}, "clean": {"rev-vdW-DF2": -0.27, "r²SCAN+rVV10": -0.29, "optB88-vdW": -0.3, "RPBE": 0.02}}, "in_rev-vdW-DF2": {"bonded": "it lies clear of the slab", "bonded_on_the_clean_face": "no bond to the slab", "bonds_to_the_slab_Å": "none, and the nearest contact is 3.12 Å", "own_bonds_Å": {"Cl1–H2": 1.3}, "bader_charge_e": 0.0, "bader_charges_e": {"Cl1": -0.31, "H2": 0.31}, "work_function_eV": {"the_layer_alone": 6.02, "with_it": 6.17}, "wavenumbers_cm-1": "27 40 72 336 345 2729", "to_the_nearest_spectators_Å": ["H2–O(l) 2.15", "H2–O(l) 3.32", "Cl1–O(l) 3.38"], "structure_Å": "Cl1 0.00 0.00 3.10; H2 0.00 1.17 2.54; O(l) 0.20 2.75 1.08; O(l) -2.50 2.48 0.78; O(l) -0.69 0.23 -0.20"}, "doubts": ["Some of these results are doubtful; see the notes after them."], "notes_on_the_results": {"doubts": ["HCl*, with the layer, moves an atom of the slab by about 1.54 Å, so it doesn't simply lie on the face as that was cut.", "In rev-vdW-DF2 3 of 5 starts of HCl* didn't stay as they were. The lowest of those became Cl* + H*, 0.68 eV below the given state, which may be short-lived."]}, "run_times": ["a search for a fragment's layers with the learned potential PET-MAD (113 atoms): 4,256 s on 16 vCPUs (AMD EPYC).", "anneals by molecular dynamics, and relaxations with a learned potential, and not DFT (102 atoms): 132 s on one shared H100.", "relaxations with a learned potential, and not DFT, 2 runs (102 to 104 atoms): 3 s each on one shared H100.", "rev-vdW-DF2 relaxation of a slab in our DFT code, 8 runs (102 to 104 atoms): 80 to 509 s each on 16 vCPUs (AMD EPYC, Intel Xeon).", "rev-vdW-DF2 single point on a slab in our DFT code, with a search for lower electronic states, 3 runs (102 to 104 atoms): 31 to 599 s each on 16 vCPUs (AMD EPYC, Intel Xeon).", "a search for a fragment's poses with the learned potential PET-MAD (86 atoms): 154 s on 16 vCPUs (AMD EPYC).", "a search for a fragment's poses among spectators with the learned potential PET-MAD (104 atoms): 1,965 s on 16 vCPUs (Intel Xeon).", "r²SCAN+rVV10 single point on a slab in our DFT code, with a search for lower electronic states, 2 runs (102 to 104 atoms): 143 to 210 s each on 16 vCPUs (AMD EPYC).", "optB88-vdW single point on a slab in our DFT code, with a search for lower electronic states, 2 runs (102 to 104 atoms): 57 to 137 s each on 16 vCPUs (AMD EPYC, Intel Xeon).", "RPBE single point on a slab in our DFT code, with a search for lower electronic states, 2 runs (102 to 104 atoms): 41 to 106 s each on 16 vCPUs (AMD EPYC, Intel Xeon).", "rev-vdW-DF2 force constants of an adsorbate by finite differences in our DFT code (104 atoms): 189 s on 16 vCPUs (AMD EPYC)."]}